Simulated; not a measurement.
{"formula": "BaPdSeO6", "space_group": "P312", "property": "effective masses", "method": {"name": "r²SCAN without spin–orbit coupling or phonons, as the bare bands' conductivity masses, averaged over each edge's carriers at 300 K", "program": "The DFT code and BoltzTraP2 26.3.1"}, "notes": ["A carrier's mass is the harmonic mean over directions.", "The distance to the next band is the least at one k-point, among the states within 0.1 eV of the edge.", "Coordinates of k are in the reciprocal axes of the conventional cell.", "The remaining notes are on the crystal's structure and ground state.", "In our tests on compounds of Rh, Ir, Pd, Pt or Au with oxygen or a halogen, the gap in r²SCAN was typically 30 to 50% narrower than HSE06's, which may itself be too wide."], "caution": "Some of these results are doubtful; see the notes after them.", "structure": {"cell": {"a": 5.055, "c": 5.807}, "sites": [["Ba", "1a", 0, 0, 0], ["Pd", "1d", "1/3", "2/3", 0.5], ["Se", "1f", "2/3", "1/3", 0.5], ["O", "6l", 0.3886, 0.0277, 0.6796]], "relaxed_in": "r²SCAN", "starting_structure": "a calculated one from the Alexandria database"}, "values": {"electron_mass_mₑ": 2.0, "electron_masses_by_direction_mₑ": {"in the ab plane": 1.5, "along c": 6.1}, "electron_density_of_states_mass_mₑ": 3.2, "effective_density_of_conduction_states_at_300_K_per_cm3": 1.4e+20, "conduction_bottom_at": "near k = (0.33, 0.33, 0.02)", "distance_to_the_next_conduction_band_eV": 0.52, "hole_mass_mₑ": 4.1, "hole_masses_by_direction_mₑ": {"in the ab plane": 3.4, "along c": 6.5}, "hole_density_of_states_mass_mₑ": 5.4, "effective_density_of_valence_states_at_300_K_per_cm3": 3.2e+20, "valence_top_at": "near k = (0.33, 0.33, 0.02)", "distance_to_the_next_valence_band_eV": 0.25}, "ground_state": {"method": "r²SCAN", "program": "dft", "energy_above_hull_meV_per_atom": 113, "magnetic_order": "none"}, "notes_on_the_results": {"on_the_method": {"known_error": "We have no test on bands as narrow as its holes', whose masses depend strongly on the functional, and whose real carriers often hop as small polarons."}}, "run_times": {"this_property": ["r²SCAN single point with band energies, 4 runs (9 atoms, 81 k-points): from 8 s (bands at 1 k-point) to 23 s (bands at 188 k-points) on 4 vCPUs (AMD EPYC), summing to 57 s.", "r²SCAN single point with band energies, 2 runs (9 atoms, 81 k-points, bands at 320 k-points): 10 to 12 s each on 16 vCPUs (AMD EPYC).", "BoltzTraP2, band interpolation and Boltzmann transport (9 atoms, 4 bands, 248 irreducible k-points): 8 s on 4 vCPUs (Intel Xeon).", "Together these used 10 vCPU-minutes."]}}